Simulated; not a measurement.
{"formula": "Sc2(SeO4)3", "space_group": "P2_1/c", "property": "band gap under pressure", "method": {"name": "r²SCAN, from cells of slightly less and more volume with the shape and atoms relaxed, at 0 K", "program": "dft", "known_error": "In our tests of r²SCAN on nine mostly stiff crystals without moments, the gap's dE/d ln V was on average 1.0 eV from the measured one and its dE/dP 7 meV per GPa, though a soft crystal's error per GPa can be many times that."}, "notes": ["The remaining notes are on the crystal's structure and ground state.", "The gap in r²SCAN is typically 20 to 30% too narrow, by our tests."], "values": {"gap_slope_with_pressure_meV_per_GPa": 65.4, "gap_slope_with_log_volume_eV": -2.11, "least_direct_gap_slope_with_log_volume_eV": -2.11, "hydrostatic_bulk_modulus_GPa": 32.2}, "structure": {"cell": {"a": 8.913, "b": 9.224, "c": 15.2, "beta": 124.86}, "sites": [["Sc", "4e", 0.1315, 0.0318, 0.3844], ["Sc", "4e", 0.3691, 0.0335, 0.1175], ["Se", "4e", 0.0416, 0.7472, 0.5068], ["Se", "4e", 0.2453, 0.1229, 0.849], ["Se", "4e", 0.4672, 0.6167, 0.8569], ["O", "4e", 0.0158, 0.625, 0.9246], ["O", "4e", 0.0351, 0.6875, 0.1049], ["O", "4e", 0.0584, 0.0262, 0.777], ["O", "4e", 0.1239, 0.1312, 0.0645], ["O", "4e", 0.2024, 0.2034, 0.3262], ["O", "4e", 0.2382, 0.6676, 0.5565], ["O", "4e", 0.3212, 0.0772, 0.5459], ["O", "4e", 0.3337, 0.6064, 0.8987], ["O", "4e", 0.3396, 0.0895, 0.9759], ["O", "4e", 0.388, 0.0817, 0.8182], ["O", "4e", 0.3953, 0.0002, 0.2601], ["O", "4e", 0.4635, 0.7194, 0.3149]], "relaxed_in": "r²SCAN", "starting_structure": "a measured one from the Crystallography Open Database"}, "ground_state": {"method": "r²SCAN", "program": "dft", "energy_above_hull_meV_per_atom": 0, "band_gap_eV": 4.67, "magnetic_order": "none"}, "notes_on_the_results": {"notes": ["With 2% less and more volume (steps of 0.02 in ln V), and the shape and atoms relaxed, the pressure changes by +0.67 and −0.62 GPa, which is a bulk modulus of 32.2 GPa. Each 1% of volume changes a by 0.40%, b by 0.11% and c by 0.55%, and the angles too.", "The r²SCAN gap changes by +41 meV when squeezed and by −43 meV when stretched, so dE/d ln V is −2.11 eV and dE/dP is 65.4 meV per GPa.", "The gap stays direct, so the least direct gap has nearly the same slope."]}, "run_times": {"this_property": ["r²SCAN relaxation in a fixed cell, 7 runs (68 atoms, 36 k-points): from 40 s (3 steps) to 97 s (6 steps) on 16 vCPUs (AMD EPYC), summing to 8.3 min.", "r²SCAN single point with band energies, 3 runs (68 atoms, 12 k-points, bands at 34 k-points): 32 to 41 s each on 16 vCPUs (AMD EPYC), summing to 1.9 min.", "Together these used 2.7 vCPU-hours."]}}